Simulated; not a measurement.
{"formula": "MnGe13Si17P", "space_group": "Pm", "property": "band gap", "method": {"name": "HSE06, without phonons or spin–orbit coupling", "program": "dft", "known_error": "In our tests on 44 magnetic insulators of 3d metals, HSE06 missed the measured gap, mostly an edge of absorption, by 0.7 eV on average, and was usually too wide."}, "notes": ["Whether the gap is direct is judged in the zone of the magnetic cell, which is twice as large as the crystal's primitive cell and folds its bands.", "HSE06 can hold up moments and open a false gap in a compound that is really a metal, as many with one d electron or a mixed valence are.", "The remaining notes are on the crystal's structure and ground state.", "r²SCAN can choose the wrong magnetic order, or give one to a crystal that really has none."], "caution": "The crystal's structure or ground state is in some doubt; see the notes after the results.", "structure": {"cell": {"a": 5.581, "b": 3.918, "c": 30.916, "beta": 90.45}, "sites": [["Mn", "1a", -0.0259, 0, -0.0018], ["Ge", "1a", 0.0214, 0, 0.6246], ["Ge", "1a", 0.0327, 0, 0.8787], ["Ge", "1a", 0.0115, 0, 0.1208], ["Ge", "1a", 0.2634, 0, 0.4359], ["Ge", "1a", 0.2747, 0, 0.69], ["Ge", "1b", 0.5028, 0.5, 0.1856], ["Ge", "1b", 0.5217, 0.5, 0.9388], ["Ge", "1b", 0.5248, 0.5, 0.4358], ["Ge", "1b", 0.5343, 0.5, 0.6891], ["Ge", "1b", 0.7528, 0.5, 0.1212], ["Ge", "1b", 0.7659, 0.5, 0.2495], ["Ge", "1b", 0.7771, 0.5, 0.5012], ["Ge", "1b", 0.7876, 0.5, 0.7544], ["Si", "1a", 0.0126, 0, 0.372], ["Si", "1a", 0.037, 0, 0.7544], ["Si", "1a", 0.0271, 0, 0.5006], ["Si", "1a", 0.0167, 0, 0.2486], ["Si", "1a", 0.2542, 0, 0.1858], ["Si", "1a", 0.279, 0, 0.9434], ["Si", "1a", 0.2673, 0, 0.3109], ["Si", "1a", 0.2789, 0, 0.5623], ["Si", "1a", 0.2896, 0, 0.8159], ["Si", "1a", 0.2608, 0, 0.0573], ["Si", "1b", 0.5198, 0.5, 0.5634], ["Si", "1b", 0.5103, 0.5, 0.3118], ["Si", "1b", 0.5304, 0.5, 0.8166], ["Si", "1b", 0.4932, 0.5, 0.0591], ["Si", "1b", 0.7719, 0.5, 0.6248], ["Si", "1b", 0.7844, 0.5, 0.8778], ["Si", "1b", 0.7703, 0.5, 0.3724], ["P", "1b", 0.7466, 0.5, 0.0034]], "relaxed_in": "r²SCAN", "starting_structure": "a calculated one from the Open Quantum Materials Database"}, "values": {"band_gap_eV": 0.37, "gap_type": "indirect", "least_direct_gap_eV": 0.85}, "ground_state": {"method": "r²SCAN", "program": "dft", "energy_above_hull_meV_per_atom": 53, "band_gap_eV": 0.17, "magnetic_order": "antiferromagnetic"}, "notes_on_the_results": {"notes": ["The remaining notes are on the crystal's structure and ground state.", "Calculated moments can open a gap as narrow as this crystal's in one that is really a metal, as r²SCAN's do in TaSe₂, though a real gap may also be wider."]}, "run_times": {"this_property": ["HSE06 single point with band energies, 2 runs (64 atoms, 9 k-points, spin-polarised): 7.7 min (bands at 3 k-points) and 12 min (bands at 7 k-points) on 32 vCPUs (Intel Xeon).", "HSE06 single point (64 atoms, 9 k-points, spin-polarised): 3.9 min on 32 vCPUs (Intel Xeon).", "Together these used 13 vCPU-hours."]}}